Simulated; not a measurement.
{"formula": "Y2Pd5Zn2In", "space_group": "P4/mbm", "property": "orbital make-up of the electronic states", "method": {"name": "r²SCAN, with Löwdin's projections of the states", "program": "our DFT code", "known_error": "In our tests on 61 crystals, our DFT code and VASP agreed within 0.05 eV on a centre and 1 point on a share nine times in ten, but another choice of orbitals often changes a share by 10 to 60% of itself, and typically moves a centre by 0.1 eV, or by 0.3 for an early metal's d and 0.7 for a metal's p."}, "notes": ["Our DFT code projects the states on free atoms' orbitals, made orthogonal by Löwdin's method, and our own script averages over energy, so counts and shares are approximate.", "A shell's centre is the mean energy of the middle 80% of its filled states, over all its element's atoms, and its marks are the means around their 10% and 90% points. Its count includes its share of the bonds, so a formally empty shell has one too.", "In our tests against measurement (in arXiv:1505.05245 and arXiv:2007.11150), r²SCAN put the d states of Zn and Cd 1.6 to 3.2 eV too high.", "Energies are from the Fermi level, and states are counted down to −12 eV, or −17 for Y 4d, Zn 3d, In 5s and In 5p. A shell may have gaps between its marks, so its centre is a mean and needn't be a level. Weight in a distant band can pull a mark far out, and the centre too.", "Densities of states are of both spins, and are converged to about 5%, except beside narrow peaks and in dips. Those at the Fermi level are averaged over about 0.1 eV, so beside a steep edge they take in its tail.", "The rest of the states lies in shells that aren't named, such as most elements' outer s, or in no orbital, as between the atoms. Most metals' empty p shells aren't projected on, so their neighbours' counts and shares take in part of that weight.", "The d shell of Y is wide enough to take in part of the neighbours' states, so its weight in the filled states and at the Fermi level can be too high.", "These states are calculated without spin–orbit coupling, which would split In 5p."], "values": {"filled_shells": {"Y 4d": {"electrons_per_atom": 2.0, "centre_eV": -3.03, "lower_mark_eV": -6.1, "upper_mark_eV": -0.4}, "Pd 4d": {"electrons_per_atom": 9.4, "centre_eV": -3.41, "lower_mark_eV": -4.9, "upper_mark_eV": -2.2}, "Zn 3d": {"electrons_per_atom": 9.9, "centre_eV": -7.82, "lower_mark_eV": -8.0, "upper_mark_eV": -7.2}, "In 5s": {"electrons_per_atom": 1.2, "centre_eV": -6.04, "lower_mark_eV": -7.9, "upper_mark_eV": -1.8}, "In 5p": {"electrons_per_atom": 2.4, "centre_eV": -2.8, "lower_mark_eV": -5.6, "upper_mark_eV": -0.5}}, "states_at_the_fermi_level_per_eV_per_atom": 0.45, "mean_states_per_eV_per_atom_in_ranges_from_the_fermi_level": {"−1.5 to 0 eV": 0.35, "−0.3 to 0 eV": 0.41, "0 to 0.3 eV": 0.47, "0 to 1.5 eV": 0.62}, "shares_at_the_fermi_level_percent": {"Y 4d": 37, "Pd 4d": 20, "In 5p": 7, "In 5s": 2, "Zn 3d": 1, "the rest": 34}, "states_at_the_fermi_level_per_eV_per_atom_of_its_element": {"Y 4d": 0.84, "Pd 4d": 0.18, "Zn 3d": 0.013, "In 5s": 0.08, "In 5p": 0.32}}, "structure": {"cell": {"a": 9.701, "c": 3.768}, "sites": [["Y", "4g", 0.1765, 0.6765, 0], ["Pd", "2c", 0, 0.5, 0.5], ["Pd", "8j", 0.0674, 0.2089, 0.5], ["Zn", "4g", 0.3798, 0.8798, 0], ["In", "2a", 0, 0, 0]], "relaxed_in": "r²SCAN", "starting_structure": "a calculated one from the Alexandria database"}, "ground_state": {"method": "r²SCAN", "program": "our DFT code", "energy_above_hull_meV_per_atom": 49, "magnetic_order": "none"}, "notes_on_the_results": {"notes": ["Within 1.5 eV of the Fermi level the density of states, per eV and atom and averaged over about 0.1 eV, is highest (0.79) at +1.00 eV. It stays above half of that from −0.18 to +1.48 eV. Within 1.5 eV of the Fermi level it is lowest (0.23) at −0.55 eV."]}, "run_times": {"this_property": ["Our DFT code, r²SCAN single point with density of states (20 atoms, 160 k-points, 833-point k-mesh for the density of states): 56 s on 16 vCPUs (Intel Xeon)."]}}